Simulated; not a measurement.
{"formula": "Cu2O", "space_group": "Pn-3m", "property": "point defect", "of": {"defect": "interstitial Li"}, "method": {"name": "r²SCAN supercell at one k-point, searched from several starting structures in PBEsol, corrected for its size, and set against HSE06's band edges, with the energies of the states that are stable or nearly so from a larger supercell of 120 atoms", "program": "VASP 6.6.1, with our DFT code for the band edges and the permittivity, and pydefect 0.10.1 for the correction", "known_error": "This sort of defect wasn't checked systematically, but donors' levels deeper than 0.1 eV were 0.4 eV from measured ones on average, and anion vacancies' 0.6 eV; formation energies were 0.5 eV off for Schottky and Frenkel pairs, nearly all in halides, and a like calculation of neutral oxygen vacancies was 0.8 eV off; those tests had no larger supercell."}, "notes": ["Charges from +1 to −1 were calculated, in a supercell of 54 atoms whose images lie 9.5 Å apart. There, at one mean-value k-point, away from Γ, VASP relaxed six defect structures with PBEsol, and then, with r²SCAN, the best at each charge that the defect held. A relaxation stops, often at its first step in the second functional, once it is predicted to gain under 4 meV more in the first or 8 meV in the second, and that gain is counted. One that runs out of steps may have up to 50 meV left. The size correction (after Kumagai and Oba) uses a static permittivity of 9.2.", "O₂ is taken as no richer than at 1000 K and 1 bar, and all else is at 0 K.", "Only the nearest neighbours are listed, so longer bonds may be left out.", "The remaining notes are on the crystal's structure and ground state.", "r²SCAN binds monovalent Cu in oxides too weakly against divalent Cu and the metal, by about 0.1 eV for each Cu atom in our test against measurement. So it makes Cu₂O unstable against CuO and Cu, though the real one is stable.", "r²SCAN puts Cu's and Ag's filled d levels too high, so such a compound's gap is typically 0.8 to 1.5 eV too narrow, and can close."], "caution": "Some of these results are doubtful; see the notes after them.", "structure": {"origin_choice": 2, "cell": {"a": 4.246}, "sites": [["Cu", "4b", 0, 0, 0], ["O", "2a", 0.25, 0.25, 0.25]], "relaxed_in": "r²SCAN", "starting_structure": "a measured one from the Crystallography Open Database"}, "values": {"host_band_gap_eV": 2.03, "stable_charges": null, "transition_levels": [{"charges": "+1/0", "above_valence_band_eV": null, "below_conduction_band_eV": null}], "formation_energy_with_fermi_level_at_valence_band_top_eV": {"+1": null, "0": 2.64}, "formation_energy_with_fermi_level_in_mid_gap_eV": null, "growth_for_these_energies": {"favours_the_defect": "most", "chemical_potentials_from_elements_at_0_K_eV": {"Li": -2.44}, "in_equilibrium_with": ["the phases into which the crystal would decompose, in its place", "elemental Cu", "solid LiCu₂O₂ from the Materials Project"]}, "unpaired_electrons": {"+1": 0, "0": 1}}, "ground_state": {"method": "r²SCAN", "program": "our DFT code", "energy_above_hull_meV_per_atom": 27, "magnetic_order": "none"}, "notes_on_the_results": {"notes": ["Aligned by the mean electrostatic potential, HSE06's valence-band top lies 0.85 eV below r²SCAN's, and its conduction-band bottom 0.39 eV above r²SCAN's, whose gap is 0.79 eV with the supercell's settings. Unless it is said below, a deep level stays put while those edges move, so its depth changes by that edge's shift.", "With r²SCAN, VASP also relaxed the states that are stable or nearly so in a larger supercell, of 120 atoms whose images lie 12.7 Å apart, and corrected them likewise. That changed their energies by −0.03 eV at +1, −0.03 eV at 0 and −0.08 eV at −1. The results include those changes, while the structures, the relaxation that follows a capture and any other state's energy are the first cell's. Counting from the valence-band top, the first cell alone gave (+1/0) at 1.51 eV. Not all of that is settled.", "At a charge of 0 the electron has a wide orbital made of the band's own states, so that electron's energy is counted from the conduction-band bottom, and moves with it from r²SCAN to HSE06.", "At a charge of +1, it has 2 O at 1.86 Å. At a charge of 0, with one unpaired electron, it has 4 O at 2.03 to 2.07 Å and 2 Cu at 2.47 Å, and 2 Cu atoms have moved 0.9 to 1.0 Å away from it.", "These energies put the crystal 27 meV per atom above its competing phases of other formulas, which is within the functional's error, so it is taken as level with them, which narrows the chemical potentials' range or fixes them. From its element at 0 K, whatever else that would form, it costs 2.44 eV less.", "The following capture's numbers are only for information, and aren't settled, since the energy of one of its two charges isn't. At a charge of 0 the defect can capture a hole from the valence-band top, which frees 1.50 eV. Its luminescence isn't settled, since with the atoms held the charge of +1 came out below its relaxed state, so these numbers are only for information. The relaxation is −0.31 eV within the cell, and −0.33 eV with the correction for its size, which would put the emission's peak at 1.83 eV.", "At a charge of +1 the search missed a lower structure, that of the next charge, so its energy and levels aren't settled. That charge may be the lowest in mid-gap, so the energy there isn't settled.", "These numbers aren't settled, and are only for information. The charges that came out stable are +1 and 0. With the Fermi level at the valence-band top, the formation energy came out at 1.13 eV at a charge of +1. Counted from the valence-band top, the runs put the level (+1/0) at 1.50 eV. In mid-gap the formation energy came out at 2.15 eV.", "With the Fermi level at the valence-band top, the formation energy is 4.83 eV at a charge of −1. By these runs that charge is never stable, and in a larger cell the defect may not keep it."]}, "run_times": {"this_property": ["Our DFT code, r²SCAN single point (6 atoms, 108 k-points): 4 s on 4 vCPUs (AMD EPYC).", "Our DFT code, HSE06 single point (6 atoms, 256 k-points): 11 s on 16 vCPUs (AMD EPYC).", "Our DFT code, r²SCAN single point with band energies (6 atoms, 256 k-points, bands at 4 k-points): 6 s on 4 vCPUs (AMD EPYC).", "Our DFT code, r²SCAN DFPT Γ-point phonons, permittivity and Born charges with their ground state (6 atoms, 500 k-points, 500-point k-mesh for the density and further k-points of its own for the field's response): 13 s on 16 vCPUs (AMD EPYC).", "pydefect, finite-size charge corrections, 10 runs: 2 s each on 4 vCPUs (Intel Xeon), summing to 20 s.", "Its runs, timed or not, include those on the perfect crystal, and any on an element, but not those behind its hull of competing phases."]}}